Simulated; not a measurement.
{"formula": "K2Pa2NpSe6", "space_group": "C2/m", "property": "refractive index and optical absorption", "method": {"name": "r²SCAN+rVV10 by independent particles, moved to HSE06's gap, without excitons, local fields, phonons or spin–orbit coupling", "program": "dft", "known_error": "In our test on PbTe, whose gap spin–orbit coupling nearly closes, this method falsely made it a solar cell of 28% efficiency."}, "notes": ["Spin–orbit coupling, which is left out, splits a partly filled f shell, and may change the gap and this spectrum markedly.", "The onsets share the error of HSE06's gap. We have no test on such magnets, and in our tests on four magnetic dioxides of actinides HSE06 missed the measured gap by 0.3 eV on average.", "The remaining notes are on the crystal's structure and ground state.", "Few compounds of Pa have been made, so a missing competing phase is likelier than usual.", "A partly filled 5f shell has several states in r²SCAN, and a calculation can end in one that is up to 0.1 eV per atom above the lowest, with another gap and another ranking of the magnetic orders.", "The ground state's moments on protactinium and neptunium are the spins alone, without the orbital moments that spin–orbit coupling brings. The real moments on protactinium and neptunium, and their order, may be quite different, or they may vanish.", "r²SCAN puts the filled 5f levels of protactinium and neptunium too high and the empty ones too low, so the real gap may be much wider than r²SCAN's.", "With spin–orbit coupling a gap in r²SCAN+rVV10 is usually too narrow, so it needn't be nearer the real one than the gap without.", "r²SCAN+rVV10 can choose the wrong magnetic order, or give one to a crystal that really has none."], "caution": "Some of these results are doubtful; see the notes after them.", "structure": {"cell": {"a": 7.365, "b": 12.64, "c": 8.03, "beta": 107.21}, "sites": [["K", "4g", 0, 0.167, 0], ["Pa", "4h", 0, 0.3387, 0.5], ["Np", "2c", 0, 0, 0.5], ["Se", "4i", 0.2632, 0, 0.2868], ["Se", "8j", 0.2351, 0.1708, 0.7058]], "relaxed_in": "r²SCAN+rVV10", "starting_structure": "a calculated one from the Alexandria database"}, "values": {"refractive_index_at_long_wavelengths": 3.13, "electronic_permittivity": 9.78, "refractive_index_at_589_nm": 2.54, "refractive_index_at_589_nm_by_polarisation": {"at 28° from c": 2.26, "at 11° from a": 2.58, "along b": 2.78}, "birefringence_at_long_wavelengths": 1.298, "birefringence_at_589_nm": 0.526, "abbe_number": null, "onset_of_direct_absorption_at_1_per_μm_eV": 0.39, "onset_above_band_gap_eV": 0.06, "onset_of_direct_absorption_at_10_per_μm_eV": 0.67, "direct_absorption_at_589_nm_per_μm": 10, "efficiency_of_an_ideal_solar_cell_0.5_μm_thick_by_direct_absorption_percent": 6.1}, "ground_state": {"method": "r²SCAN+rVV10", "program": "dft", "energy_above_hull_meV_per_atom": 53, "magnetic_order": "antiferromagnetic", "kind_of_order_is_decided_in_this_method": false}, "notes_on_the_results": {"notes": ["Spin–orbit coupling takes much of r²SCAN+rVV10's gap, so this spectrum, which lacks it, may be far from the real one.", "Every transition is moved up by 0.18 eV, which makes the least direct gap 0.37 eV, as in HSE06. The band gap in HSE06 is 0.33 eV, and without phonons nothing is absorbed between the two.", "The transition across r²SCAN+rVV10's least direct gap is weak: its Kane energy 2|p|²/m is 0.03 eV, as a mean over polarisations. The first transition at that point whose mean Kane energy is 1 eV or more lies 2.89 eV higher.", "Some polarisation reaches 1 per μm at 0.37 eV, and at 0.61 eV all of them do, a spread of 0.25 eV. The first polarisation lies along b and the last at 7° from c, 90° apart.", "Up to 7 eV, the mean ε₂, smoothed by 0.1 eV, has peaks of 6.9 at 0.7 eV, 2.6 at 2.1 eV, 6.4 at 3.8 eV and 6.2 at 4.5 eV.", "Light of 589 nm lies above the direct gap, so the index there is the real part of a complex one, which we haven't tested and which can change fast with the wavelength. The mean index doesn't rise from 656 nm to 486, where it is 2.69 and 2.32, so it has no Abbe number.", "Sunlight (AM1.5G) offers 68.4 mA/cm² above the band gap of 0.33 eV, of which a film 500 nm thick on a mirror, with no reflection at its front, absorbs 66.6. With only the radiative loss of a perfect absorber with that gap, a film's efficiency would be 6.1%. That is as uncertain as the absorption near the edge.", "The shift exceeds the gap that it corrects, so the strength of the absorption near the edge is uncertain. Where that absorption is strong, the index is uncertain too, even at long wavelengths. In a magnet one shift for all transitions is crude, and those within an ion's own shell, which colour many such crystals, are missing. With Pa and Np, spin–orbit coupling could lower the edge by anything from almost nothing to about 1.2 eV, and no value from this spectrum is corrected for that. If p, d or f levels of Pa and Np form a band edge, spin–orbit coupling mixes them, which can brighten a weak or forbidden transition, though not one that parity forbids, and can shrink the spread between polarisations. r²SCAN+rVV10 misplaces the f levels of Pa and Np, so the transitions from or to them are unreliable.", "The remaining notes are on the crystal's structure and ground state.", "The magnetic order is undecided, since the lowest states are too close to rank with confidence."]}, "run_times": {"this_property": ["HSE06 single point with band energies, 3 runs (22 atoms, 12 k-points, spin-polarised): from 20 min (bands at 4 k-points) to 22 min (bands at 7 k-points) on 32 vCPUs (Intel Xeon), summing to 63 min.", "PBEsol+U single point, with its SCF unconverged (22 atoms, 4 k-points, spin-polarised): 2.0 min on 4 vCPUs (Intel Xeon).", "PBEsol+U single point, 2 runs (22 atoms, 4 k-points, spin-polarised): 68 s to 13 min each on 4 vCPUs (Intel Xeon).", "PBEsol+U search for the lowest filling of the orbitals (22 atoms, 4 k-points, spin-polarised, light settings): 12 min on 4 vCPUs (Intel Xeon).", "r²SCAN+rVV10 single point with independent-particle optics, 2 runs (22 atoms, 54 k-points, spin-polarised): 22 min (1 k-point for the optics, 101 empty bands) and 80 min (195 empty bands, k·p interpolation between the k-points) on 16 vCPUs (Intel Xeon).", "Together these used 62 vCPU-hours."]}}